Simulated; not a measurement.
{"molecule": "MnCp(CO)2(NCMe)", "what": "How (acetonitrile)dicarbonyl(cyclopentadienyl)manganese ionises, takes up an electron and breaks into ions, in the gas", "formula": "C9H8MnNO2", "ligands": {"Cp": "cyclopentadienyl", "CO": "carbonyl", "NCMe": "acetonitrile"}, "about": "Each species is calculated as one molecule in vacuum, in its lowest form found. Molecules are chosen to fill series, and some have never been made.", "series": ["The ions of MnCp(CO)2L (L neutral), in the gas", "Ions by the loss of Cp from MnCp(CO)2L (L neutral), in the gas", "Ions by the loss of CO from MnCp(CO)2L (L neutral), in the gas", "Ions by the loss of L from MnCp(CO)2L (L neutral), in the gas"], "method": {"program": "PySCF 2.15.1, with density fitting. Our own code converges most of its orbitals, by direct minimisation, moves the atoms, and does some of its sums in a faster order.", "structures": "Relaxed in ωB97X-D3(BJ) and def2-TZVP (def2-SVP on C and H past 12 atoms), with core potentials beyond Kr, and with diffuse s and p functions for an anion. Differences of its forces gave the harmonic vibrations. Hirshfeld's charges and spins rest on spherical, spin-restricted Hartree–Fock atoms in their ground configurations, with fractional fillings.", "search": "A neutral's shapes, conformers and spins were searched with the learned potential OrbMol-v2, and then with DFT. Each ion was relaxed in its likely spins, first in def2-SVP, from the neutral's structure, from forms that the potential proposed and, with up to 8 atoms, from stretched and bent ones. It's the lowest form that any start reached, even if its bonds changed. Other isomers weren't searched for, and may lie lower. Anions were also given a start with an acetonitrile bound side-on. For Mn(CO)2(NCMe) and MnCp(CO)(NCMe) the neutral was also given a start with its acetonitrile side-on, and the ions started from an earlier search's forms too. For Mn(CO)2(NCMe) and MnCp(CO)(NCMe), a low form with other bonds that the search had passed over was then tried in ωB97M-V. DFT then also relaxed MnCp(CO)2(NCMe)⁻, Mn(CO)2(NCMe)⁻ and MnCp(CO)(NCMe)⁻ from the potential's forms with an acetonitrile split into CH3 and CN on the metal. DFT then also relaxed Mn(CO)2(NCMe)⁻ and MnCp(CO)(NCMe)⁻ from the potential's forms with CN on the metal, and the acetonitrile's CH3 on a CO. No neutral had such a start, so an affinity to one of those forms includes the energy of its change of bonds. Whatever its spin, such a further form is given only if, with the shared terms, it's over 0.05 eV below the first in ωB97M-V, and below it in another functional too.", "energies": "Differences of single points on those structures, with all electrons and scalar relativity (X2C), in x2c-TZVPPall with diffuse s, p and d functions (on H, x2c-TZVPall with a diffuse s). Each electronic state is the lowest found in ωB97X-D3(BJ), and the other methods start from it. Open shells are unrestricted, and so is a singlet where that was found to lower it. The main method is ωB97M-V, whose VV10 term is added after convergence, and B2GP-PLYP is a double hybrid. Each species has the spin that is lowest in ωB97M-V, unless all three other functionals put another lower. PBE0, and r²SCAN more so, tend to spread a hole or an extra electron too widely, which makes such ions too stable. An anion counts only if it holds its electron, in ωB97M-V and at its own structure, since the energy of one that doesn't depends on the basis.", "shared_terms": "Every method's value includes the same spin–orbit shift, from two-component X2C with Boettger's screening, in a split-valence basis, with 30% exact and 70% non-collinear Slater exchange, whose spin part is scaled where a transition metal's spin would otherwise change. In tests that scaling itself lowered a state by up to 0.14 eV (2% of an ionisation energy), and which states had it isn't recorded. The shift can also miss much of a degenerate level's lowering, which matters most in small radicals of heavy metals. Adiabatic values and thresholds are for 0 K, with the same unscaled zero-point energies. Vertical ones have none. An affinity is positive where the anion lies below the neutral.", "neutrals_whose_search_was_refined_in_PBE0-D3(BJ)_in_dft": ["MnCp(CO)2(NCMe)", "Cp", "MnCp(CO)(NCMe)", "CO", "MnCp(CO)2", "MeCN"]}, "checks_against_measurements": ["On 24 measured vertical ionisation energies of transition metals' compounds (d⁰ and d¹⁰ halides and oxides, metallocenes and two carbonyls), ωB97M-V is off by a mean of 0.22 eV (2.3%), which passes the limit of 5% that was set beforehand, as do its trends. It had no case like this one, so this counts as unchecked.", "On 23 measured adiabatic ionisation energies of transition metals' compounds (small oxides, carbonyls, Cp compounds and three monofluorides), ωB97M-V is off by a mean of 0.22 eV (2.9%), which passes the limit of 5% that was set beforehand, as do its trends. It had no case like this one, so this counts as unchecked.", "On 36 measured adiabatic electron affinities of transition metals' compounds (mostly oxides and carbonyls, with only two halides), ωB97M-V is off by a mean of 0.20 eV (9.8%), which passes the limit of 12% that was set beforehand, as do its trends. It had no case like this one, so this counts as unchecked.", "On 14 measured vertical detachment energies (two thirds of them of metal halides' closed-shell anions), ωB97M-V is off by a mean of 0.13 eV (2.7%), but that is too few to judge. It gave no value for 1 more. Its mean signed error is -2.0%, and its largest is 0.22 eV. Its differences between related molecules are 17% off, and 5 of the 5 that are clearly not zero have the right sign. The other methods' mean errors are PBE0-D3(BJ) 11.1% on 14, r²SCAN-D4 15.0% on 14, B2GP-PLYP-D3(BJ) 5.4% on 14, CCSD(T) 1.2% on 14.", "On 16 measured thresholds of dissociative ionisation (of halomethanes, three hydrides and three carbonyls), ωB97M-V is off by a mean of 0.25 eV (2.1%), which passes the limit of 3% that was set beforehand, as do its trends. It had no case like this one, so this counts as unchecked.", "Vertical affinities and the other thresholds have no check of their own."], "check_of_the_search": "120 of these molecules, of up to 25 atoms, were drawn at random and calculated again from other starts, with twice the search. Of 63 main-group ones, 59 kept their ionisation energies and adiabatic affinity within 0.05 eV (about 0.5% of an ionisation energy), and in 1 a value changed by over 0.2 eV or only one search found the ion. Of 57 with a transition metal, 54 kept their ionisation energies and adiabatic affinity within 0.05 eV (about 0.5% of an ionisation energy), and in none a value changed by over 0.2 eV or only one search found the ion.", "check_in_a_second_code": "Psi4 1.11 repeated ωB97M-V's single points for 56 small molecules drawn at random, from its own first guess and with no search for the electronic state. Of 99 adiabatic ionisation energies and affinities, 88 agree within 0.02 eV (about 0.2% of an ionisation energy, or 1% of an affinity), and 9 differ by over 0.1 eV. In 8 of those Psi4's total energies are the higher, as they would be if it stopped in a higher state. The median difference is 0.3 meV. ", "doubts": ["Some of these results are doubtful; see the notes after them."], "ionisation": {"vertical_ionisation_energy": {"eV": {"ωB97M-V": 6.28, "PBE0-D3(BJ)": 6.36, "r²SCAN-D4": 6.55, "B2GP-PLYP-D3(BJ)": 7.14}, "agreement": "They agree on its sign, and span 0.86 eV (14% of ωB97M-V's).", "of_which_eV": {"spin–orbit": 0.0}}, "adiabatic_ionisation_energy": {"eV": {"ωB97M-V": 5.94, "PBE0-D3(BJ)": 6.14, "r²SCAN-D4": 6.43, "B2GP-PLYP-D3(BJ)": 7.1}, "agreement": "They agree on its sign, and span 1.16 eV (20% of ωB97M-V's).", "of_which_eV": {"zero-point": -0.01, "spin–orbit": 0.0}}, "the_ion's_relaxation_from_the_neutral's_structure_in_ωB97M-V_eV": -0.32, "the_orbital_that_is_emptied_in_ωB97M-V": {"percent_on": {"Mn 3d": 75, "C 2p": 18, "O 2p": 5}, "rms_radius_Å": 1.5, "without_that_electron_it_is_a": "doublet"}}, "attachment": {"adiabatic_electron_affinity": {"the_ion_is": "rearranged", "eV": {"ωB97M-V": 1.19, "PBE0-D3(BJ)": 1.13, "r²SCAN-D4": 1.08, "B2GP-PLYP-D3(BJ)": 0.24}, "agreement": "They agree on its sign, and span 0.95 eV (80% of ωB97M-V's).", "of_which_eV": {"zero-point": 0.08, "spin–orbit": 0.0}}, "anion's_vertical_detachment_energy": {"the_ion_is": "rearranged", "eV": {"ωB97M-V": 3.07, "PBE0-D3(BJ)": 2.92, "r²SCAN-D4": 2.95, "B2GP-PLYP-D3(BJ)": 3.08}, "agreement": "They agree on its sign, and span 0.16 eV (5% of ωB97M-V's).", "of_which_eV": {"spin–orbit": 0.0}}, "the_extra_electron's_orbital_in_the_relaxed_anion_in_ωB97M-V": {"percent_on": {"Mn 3d": 74, "C 2p": 12, "O 2p": 9}, "rms_radius_Å": 1.4, "without_that_electron_it_is_a": "triplet"}, "notes": ["At the neutral's structure, MnCp(CO)2(NCMe)⁻ isn't bound in these calculations, so no vertical affinity is given.", "MnCp(CO)2(NCMe)⁻ has 1 stretched or broken Mn–N bond (3.15 Å), 1 stretched or broken C–C bond (3.08 Å), 1 new Mn–C contact at a bonding distance (1.99 Å) and 1 new C–C contact at a bonding distance (1.53 Å).", "A spectrum is unlikely to show the adiabatic value, since that form is so unlike the neutral, and a barrier may lie between them.", "In ωB97M-V a doublet form of MnCp(CO)2(NCMe)⁻ with no acetonitrile split, in loosely held pieces, lies 0.52 eV higher at 0 K, and gives an affinity of 0.67 eV.", "With its dipole of 6.2 D in ωB97M-V, the neutral probably does hold an electron at its own structure, in a diffuse orbital, by up to a few tenths of an eV."]}, "breaking": {"a_threshold_is": "The least energy that an electron has to bring, for two parts at rest in their lowest forms. An ion can appear later than that, since no barrier or rate of breaking is calculated, and attachment happens only at the molecule's resonances, which aren't calculated either. A negative threshold means that the step gives out energy. To break a bond into neutrals or an ion pair, an electron usually has to excite the molecule first, which can take several eV more than the energy given. Only the breaks that are listed were calculated, and another, such as one within a ligand or the loss of H2 or HX, may need less.", "breaks": [{"parts": [{"species": "Mn(CO)2(NCMe)", "name": "(acetonitrile)dicarbonylmanganese", "spins": {"Mn(CO)2(NCMe)": "quartet", "Mn(CO)2(NCMe)⁺": "quintet", "Mn(CO)2(NCMe)⁻": "triplet"}, "in_ωB97M-V_eV": {"adiabatic ionisation energy, to Mn(CO)2(NCMe)⁺ (rearranged)": 5.25, "adiabatic electron affinity, to Mn(CO)2(NCMe)⁻ (rearranged)": 2.1}, "notes": ["Mn(CO)2(NCMe) has 1 further Mn–C contact at a bonding distance (1.97 Å).", "Mn(CO)2(NCMe)⁺ has 1 stretched or broken Mn–C bond (3.20 Å).", "Mn(CO)2(NCMe)⁻ has 1 stretched or broken Mn–N bond (3.20 Å), 1 stretched or broken C–C bond (4.14 Å) and 1 new Mn–C contact at a bonding distance (2.11 Å).", "In ωB97M-V a triplet form of Mn(CO)2(NCMe)⁻ with no acetonitrile split lies 0.79 eV higher at 0 K, and gives an affinity of 1.31 eV."]}, {"species": "Cp", "name": "cyclopentadienyl radical", "spins": {"Cp": "doublet", "Cp⁺": "triplet", "Cp⁻": "singlet"}, "in_ωB97M-V_eV": {"adiabatic ionisation energy": 8.32, "adiabatic electron affinity": 1.78}}], "thresholds": [{"bond dissociation energy at 0 K": "MnCp(CO)2(NCMe) → Mn(CO)2(NCMe) + Cp", "eV": {"ωB97M-V": 3.78, "PBE0-D3(BJ)": 3.59, "r²SCAN-D4": 4.08, "B2GP-PLYP-D3(BJ)": 5.6}, "agreement": "They agree on its sign, and span 2.01 eV (53% of ωB97M-V's).", "of_which_eV": {"zero-point": -0.3, "spin–orbit": 0.0}}, {"dissociative ionisation": "e⁻ + MnCp(CO)2(NCMe) → Mn(CO)2(NCMe)⁺ (rearranged) + Cp + 2 e⁻", "eV": {"ωB97M-V": 9.02, "PBE0-D3(BJ)": 9.11, "r²SCAN-D4": 10.05, "B2GP-PLYP-D3(BJ)": 10.66}, "agreement": "They agree on its sign, and span 1.64 eV (18% of ωB97M-V's).", "of_which_eV": {"zero-point": -0.31, "spin–orbit": 0.0}, "dissociation_energy_of_MnCp(CO)2(NCMe)⁺_into_these_in_ωB97M-V_eV": 3.08}, {"dissociative ionisation": "e⁻ + MnCp(CO)2(NCMe) → Mn(CO)2(NCMe) + Cp⁺ + 2 e⁻", "eV": {"ωB97M-V": 12.1, "PBE0-D3(BJ)": 11.83, "r²SCAN-D4": 12.28, "B2GP-PLYP-D3(BJ)": 13.78}, "agreement": "They agree on its sign, and span 1.95 eV (16% of ωB97M-V's).", "of_which_eV": {"zero-point": -0.22, "spin–orbit": 0.0}, "dissociation_energy_of_MnCp(CO)2(NCMe)⁺_into_these_in_ωB97M-V_eV": 6.15}, {"dissociative attachment": "e⁻ + MnCp(CO)2(NCMe) → Mn(CO)2(NCMe)⁻ (rearranged) + Cp", "eV": {"ωB97M-V": 1.68, "PBE0-D3(BJ)": 1.61, "r²SCAN-D4": 1.85, "B2GP-PLYP-D3(BJ)": 2.72}, "agreement": "They agree on its sign, and span 1.11 eV (66% of ωB97M-V's).", "of_which_eV": {"zero-point": -0.38, "spin–orbit": 0.0}, "dissociation_energy_of_MnCp(CO)2(NCMe)⁻_into_these_in_ωB97M-V_eV": 2.87}, {"dissociative attachment": "e⁻ + MnCp(CO)2(NCMe) → Mn(CO)2(NCMe) + Cp⁻", "eV": {"ωB97M-V": 2.0, "PBE0-D3(BJ)": 1.86, "r²SCAN-D4": 2.39, "B2GP-PLYP-D3(BJ)": 3.76}, "agreement": "They agree on its sign, and span 1.90 eV (95% of ωB97M-V's).", "of_which_eV": {"zero-point": -0.3, "spin–orbit": 0.0}, "dissociation_energy_of_MnCp(CO)2(NCMe)⁻_into_these_in_ωB97M-V_eV": 3.19}, {"ion pair": "e⁻ + MnCp(CO)2(NCMe) → Mn(CO)2(NCMe)⁺ (rearranged) + Cp⁻ + e⁻", "eV": {"ωB97M-V": 7.24, "PBE0-D3(BJ)": 7.38, "r²SCAN-D4": 8.36, "B2GP-PLYP-D3(BJ)": 8.82}, "agreement": "They agree on its sign, and span 1.58 eV (22% of ωB97M-V's).", "of_which_eV": {"zero-point": -0.31, "spin–orbit": 0.0}}]}, {"parts": [{"species": "MnCp(CO)(NCMe)", "name": "(acetonitrile)(carbonyl)(cyclopentadienyl)manganese", "spins": {"MnCp(CO)(NCMe)": "triplet", "MnCp(CO)(NCMe)⁺": "sextet", "MnCp(CO)(NCMe)⁻": "sextet"}, "in_ωB97M-V_eV": {"adiabatic ionisation energy, to MnCp(CO)(NCMe)⁺ (rearranged)": 5.15, "adiabatic electron affinity, to MnCp(CO)(NCMe)⁻ (rearranged)": 1.98}, "notes": ["MnCp(CO)(NCMe) has 1 further Mn–C contact at a bonding distance (2.03 Å).", "MnCp(CO)(NCMe)⁺ has 1 stretched or broken Mn–C bond (3.24 Å).", "In the search's def2-SVP, the lowest form with the neutral's bonds is a doublet 1.8 eV higher, which may not be a minimum.", "MnCp(CO)(NCMe)⁻ has 1 stretched or broken Mn–N bond (3.32 Å), 1 stretched or broken C–C bond (3.89 Å) and 1 new C–C contact at a bonding distance (1.53 Å).", "In ωB97M-V a quartet form of MnCp(CO)(NCMe)⁻ with no acetonitrile split lies 1.10 eV higher at 0 K, and gives an affinity of 0.88 eV."]}, {"species": "CO", "name": "carbon monoxide", "spins": {"CO": "singlet", "CO⁺": "doublet"}, "in_ωB97M-V_eV": {"adiabatic ionisation energy": 14.21}, "notes": ["No form of CO⁻ was found that holds its electron and lies less than 1 eV above CO, in ωB97X-D3(BJ) and without zero-point energy."]}], "thresholds": [{"bond dissociation energy at 0 K": "MnCp(CO)2(NCMe) → MnCp(CO)(NCMe) + CO", "eV": {"ωB97M-V": 1.39, "PBE0-D3(BJ)": 1.48, "r²SCAN-D4": 1.88, "B2GP-PLYP-D3(BJ)": 2.88}, "agreement": "They agree on its sign, and span 1.49 eV (107% of ωB97M-V's).", "of_which_eV": {"zero-point": -0.14, "spin–orbit": 0.0}}, {"dissociative ionisation": "e⁻ + MnCp(CO)2(NCMe) → MnCp(CO)(NCMe)⁺ (rearranged) + CO + 2 e⁻", "eV": {"ωB97M-V": 6.54, "PBE0-D3(BJ)": 6.91, "r²SCAN-D4": 8.14, "B2GP-PLYP-D3(BJ)": 7.99}, "agreement": "They agree on its sign, and span 1.60 eV (24% of ωB97M-V's).", "of_which_eV": {"zero-point": -0.22, "spin–orbit": 0.0}, "dissociation_energy_of_MnCp(CO)2(NCMe)⁺_into_these_in_ωB97M-V_eV": 0.6}, {"dissociative ionisation": "e⁻ + MnCp(CO)2(NCMe) → MnCp(CO)(NCMe) + CO⁺ + 2 e⁻", "eV": {"ωB97M-V": 15.61, "PBE0-D3(BJ)": 15.46, "r²SCAN-D4": 15.71, "B2GP-PLYP-D3(BJ)": 16.91}, "agreement": "They agree on its sign, and span 1.45 eV (9% of ωB97M-V's).", "of_which_eV": {"zero-point": -0.13, "spin–orbit": 0.0}, "dissociation_energy_of_MnCp(CO)2(NCMe)⁺_into_these_in_ωB97M-V_eV": 9.66}, {"dissociative attachment": "e⁻ + MnCp(CO)2(NCMe) → MnCp(CO)(NCMe)⁻ (rearranged) + CO", "eV": {"ωB97M-V": -0.59, "PBE0-D3(BJ)": -0.24, "r²SCAN-D4": 0.94, "B2GP-PLYP-D3(BJ)": 0.95}, "agreement": "They disagree on its sign, and span 1.54 eV (261% of ωB97M-V's).", "of_which_eV": {"zero-point": -0.32, "spin–orbit": 0.0}, "dissociation_energy_of_MnCp(CO)2(NCMe)⁻_into_these_in_ωB97M-V_eV": 0.6}, {"ion pair": "e⁻ + MnCp(CO)2(NCMe) → MnCp(CO)(NCMe)⁻ (rearranged) + CO⁺ + e⁻", "eV": {"ωB97M-V": 13.62, "PBE0-D3(BJ)": 13.74, "r²SCAN-D4": 14.78, "B2GP-PLYP-D3(BJ)": 14.98}, "agreement": "They agree on its sign, and span 1.36 eV (10% of ωB97M-V's).", "of_which_eV": {"zero-point": -0.32, "spin–orbit": 0.0}}]}, {"parts": [{"species": "MnCp(CO)2", "name": "dicarbonyl(cyclopentadienyl)manganese", "spins": {"MnCp(CO)2": "triplet", "MnCp(CO)2⁺": "quartet", "MnCp(CO)2⁻": "doublet"}, "in_ωB97M-V_eV": {"adiabatic ionisation energy": 6.55, "adiabatic electron affinity": 1.2}}, {"species": "MeCN", "name": "acetonitrile", "spins": {"MeCN": "singlet", "MeCN⁺": "doublet"}, "in_ωB97M-V_eV": {"adiabatic ionisation energy": 11.86}, "notes": ["No form of MeCN⁻ was found that holds its electron and lies less than 1 eV above MeCN, in ωB97X-D3(BJ) and without zero-point energy."]}], "thresholds": [{"bond dissociation energy at 0 K": "MnCp(CO)2(NCMe) → MnCp(CO)2 + MeCN", "eV": {"ωB97M-V": 1.05, "PBE0-D3(BJ)": 1.08, "r²SCAN-D4": 1.4, "B2GP-PLYP-D3(BJ)": 2.06}, "agreement": "They agree on its sign, and span 1.01 eV (96% of ωB97M-V's).", "of_which_eV": {"zero-point": -0.11, "spin–orbit": 0.0}}, {"dissociative ionisation": "e⁻ + MnCp(CO)2(NCMe) → MnCp(CO)2⁺ + MeCN + 2 e⁻", "eV": {"ωB97M-V": 7.59, "PBE0-D3(BJ)": 7.81, "r²SCAN-D4": 8.53, "B2GP-PLYP-D3(BJ)": 9.02}, "agreement": "They agree on its sign, and span 1.43 eV (19% of ωB97M-V's).", "of_which_eV": {"zero-point": -0.11, "spin–orbit": 0.0}, "dissociation_energy_of_MnCp(CO)2(NCMe)⁺_into_these_in_ωB97M-V_eV": 1.65}, {"dissociative ionisation": "e⁻ + MnCp(CO)2(NCMe) → MnCp(CO)2 + MeCN⁺ + 2 e⁻", "eV": {"ωB97M-V": 12.91, "PBE0-D3(BJ)": 12.86, "r²SCAN-D4": 13.08, "B2GP-PLYP-D3(BJ)": 14.12}, "agreement": "They agree on its sign, and span 1.26 eV (10% of ωB97M-V's).", "of_which_eV": {"zero-point": -0.25, "spin–orbit": 0.0}, "dissociation_energy_of_MnCp(CO)2(NCMe)⁺_into_these_in_ωB97M-V_eV": 6.96}, {"dissociative attachment": "e⁻ + MnCp(CO)2(NCMe) → MnCp(CO)2⁻ + MeCN", "eV": {"ωB97M-V": -0.15, "PBE0-D3(BJ)": -0.24, "r²SCAN-D4": -0.21, "B2GP-PLYP-D3(BJ)": 1.08}, "agreement": "They disagree on its sign, and span 1.32 eV (880% of ωB97M-V's).", "of_which_eV": {"zero-point": -0.15, "spin–orbit": 0.0}, "dissociation_energy_of_MnCp(CO)2(NCMe)⁻_into_these_in_ωB97M-V_eV": 1.04}, {"ion pair": "e⁻ + MnCp(CO)2(NCMe) → MnCp(CO)2⁻ + MeCN⁺ + e⁻", "eV": {"ωB97M-V": 11.71, "PBE0-D3(BJ)": 11.54, "r²SCAN-D4": 11.47, "B2GP-PLYP-D3(BJ)": 13.14}, "agreement": "They agree on its sign, and span 1.67 eV (14% of ωB97M-V's).", "of_which_eV": {"zero-point": -0.29, "spin–orbit": 0.0}}]}], "notes": ["In ωB97M-V the lowest dissociative ionisation here is e⁻ + MnCp(CO)2(NCMe) → MnCp(CO)(NCMe)⁺ (rearranged) + CO + 2 e⁻, at 6.54 eV. It's the lowest in the other methods too.", "Of the thresholds given, the lowest whose ion keeps its own bonds is e⁻ + MnCp(CO)2(NCMe) → MnCp(CO)2⁺ + MeCN + 2 e⁻, at 7.59 eV.", "In ωB97M-V the lowest dissociative attachment here is e⁻ + MnCp(CO)2(NCMe) → MnCp(CO)(NCMe)⁻ (rearranged) + CO, at -0.59 eV. Another is lower in r²SCAN-D4.", "Of the thresholds given, the lowest whose ion keeps its own bonds is e⁻ + MnCp(CO)2(NCMe) → MnCp(CO)2⁻ + MeCN, at -0.15 eV."]}, "structures": [{"species": "MnCp(CO)2(NCMe)", "spin": "singlet", "in_ωB97X-D3(BJ)": {"parts": [{"part": "Mn", "count": 1, "Hirshfeld_charge_e": 0.02}, {"part": "Cp", "count": 1, "distances_Å": {"Mn–C": [2.123, 2.124, 2.151, 2.152, 2.164]}, "Hirshfeld_charge_e": -0.01}, {"part": "CO", "count": 2, "distances_Å": {"Mn–C": 1.79}, "Hirshfeld_charge_e": -0.09}, {"part": "NCMe", "count": 1, "distances_Å": {"Mn–N": 1.948}, "Hirshfeld_charge_e": 0.18}], "angles_degrees": {"C–Mn–C": [93], "C–Mn–Cp": [123], "C–Mn–N": [93, 94], "Cp–Mn–N": [122]}, "zero_point_energy_eV": 4.119, "atoms_Å": "Mn 0.000 0.000 0.000; C 1.694 0.581 1.214; C 1.899 -0.727 0.706; C 1.893 -0.634 -0.726; C 1.679 0.722 -1.079; C 1.550 1.485 0.129; H 1.607 0.842 2.269; H 2.053 -1.631 1.293; H 2.036 -1.459 -1.422; H 1.631 1.117 -2.093; H 1.396 2.561 0.200; C -1.107 0.882 -1.096; O -1.764 1.465 -1.843; C -0.720 -1.594 -0.385; O -1.119 -2.638 -0.665; C -2.648 0.663 3.650; C -1.798 0.444 2.480; N -1.140 0.273 1.557; H -3.310 1.524 3.475; H -3.262 -0.229 3.839; H -2.026 0.864 4.534"}}, {"species": "MnCp(CO)2(NCMe)⁺", "spin": "doublet", "⟨S²⟩_in_ωB97M-V": 0.77, "spins_relaxed": ["doublet", "quartet", "sextet"], "electronic_energies_of_other_low_spins_over_this_one_eV": {"sextet": {"ωB97M-V": 0.48, "PBE0-D3(BJ)": 0.64, "r²SCAN-D4": 1.58, "B2GP-PLYP-D3(BJ)": 0.75}}, "starts_relaxed": {"by the learned potential": 102, "by DFT": 6}, "in_ωB97X-D3(BJ)": {"parts": [{"part": "Mn", "count": 1, "Hirshfeld_charge_e": 0.15, "Hirshfeld_spin": 0.95}, {"part": "Cp", "count": 1, "distances_Å": {"Mn–C": [2.11, 2.139, 2.139, 2.164, 2.164]}, "Hirshfeld_charge_e": 0.3, "Hirshfeld_spin": 0.01}, {"part": "CO", "count": 2, "distances_Å": {"Mn–C": 1.885}, "Hirshfeld_charge_e": 0.12, "Hirshfeld_spin": 0.0}, {"part": "NCMe", "count": 1, "distances_Å": {"Mn–N": 1.981}, "Hirshfeld_charge_e": 0.32, "Hirshfeld_spin": 0.05}], "angles_degrees": {"C–Mn–C": [87], "C–Mn–Cp": [122], "C–Mn–N": [95], "Cp–Mn–N": [126]}, "zero_point_energy_eV": 4.108, "atoms_Å": "Mn 0.000 0.000 0.000; C 1.940 -0.867 -0.239; C 1.670 0.067 -1.289; C 1.507 1.353 -0.686; C 1.647 1.205 0.717; C 1.915 -0.165 0.993; H 2.132 -1.933 -0.364; H 1.651 -0.152 -2.356; H 1.308 2.287 -1.213; H 1.545 2.000 1.457; H 2.055 -0.605 1.981; C -1.254 0.889 -1.092; O -1.983 1.434 -1.764; C -0.761 -1.618 -0.596; O -1.188 -2.598 -0.967; C -2.533 0.255 3.814; C -1.735 0.173 2.595; N -1.110 0.108 1.637; H -2.192 -0.513 4.523; H -2.409 1.250 4.266; H -3.593 0.089 3.573"}}, {"species": "MnCp(CO)2(NCMe)⁻", "spin": "doublet", "⟨S²⟩_in_ωB97M-V": 0.78, "spins_relaxed": ["doublet", "quartet"], "starts_relaxed": {"by the learned potential": 56, "by DFT": 9}, "in_ωB97X-D3(BJ)": {"parts": [{"part": "Mn", "count": 1, "Hirshfeld_charge_e": 0.09, "Hirshfeld_spin": 1.04}, {"part": "Cp", "count": 1, "distances_Å": {"Mn–C": [2.145, 2.157, 2.195, 2.197, 2.218]}, "Hirshfeld_charge_e": -0.14, "Hirshfeld_spin": 0.02}, {"part": "CO", "count": 1, "distances_Å": {"Mn–C": 1.978}, "Hirshfeld_charge_e": -0.3, "Hirshfeld_spin": -0.02}, {"part": "CO", "count": 1, "distances_Å": {"Mn–C": 1.762}, "Hirshfeld_charge_e": -0.14, "Hirshfeld_spin": -0.08}, {"part": "NCMe", "count": 1, "distances_Å": {"Mn–N": 3.152}, "Hirshfeld_charge_e": -0.51, "Hirshfeld_spin": 0.05}], "angles_degrees": {"C–Mn–C": [84], "C–Mn–Cp": [120, 129], "C–Mn–N": [93, 101], "Cp–Mn–N": [121]}, "zero_point_energy_eV": 4.036, "atoms_Å": "Mn 0.000 0.000 0.000; C 0.479 2.049 0.475; C 0.782 1.209 1.590; C 1.822 0.314 1.187; C 2.133 0.587 -0.165; C 1.303 1.658 -0.612; H -0.288 2.821 0.461; H 0.299 1.248 2.566; H 2.269 -0.468 1.802; H 2.826 0.021 -0.788; H 1.285 2.071 -1.620; C -1.900 0.545 0.063; O -2.432 1.127 1.005; C -0.588 -1.436 0.834; O -0.984 -2.365 1.406; C -2.750 0.256 -1.176; C 0.025 -0.958 -1.745; N 0.102 -1.477 -2.783; H -2.273 0.683 -2.072; H -2.791 -0.831 -1.347; H -3.766 0.665 -1.044"}}], "notes_on_the_results": {"doubts": ["ωB97M-V lies 0.37 eV outside the other functionals' range for e⁻ + MnCp(CO)2(NCMe) → MnCp(CO)(NCMe)⁺ (rearranged) + CO + 2 e⁻ (and over 0.3 eV for 1 more threshold), so the main value is unsure. In smaller compounds of transition metals where it did so, CCSD(T) usually lay towards the others.", "The double hybrid lies 1.52 eV outside the other functionals' range for MnCp(CO)2(NCMe) → Mn(CO)2(NCMe) + Cp (and over 0.6 eV for the adiabatic ionisation energy, the adiabatic electron affinity and 10 more thresholds). Either side may be wrong, as where one determinant describes a species badly.", "In ωB97M-V, Mn(CO)2(NCMe) is a mixture of spins (⟨S²⟩ is 4.06, against 3.75 for a pure quartet), and no energy is corrected for that.", "In the reference determinant of B2GP-PLYP-D3(BJ), Mn(CO)2(NCMe)⁺ is a mixture of spins (⟨S²⟩ is 6.49, against 6.00 for a pure quintet), which makes B2GP-PLYP-D3(BJ) less sure.", "The methods disagree on the spin of Mn(CO)2(NCMe)⁻: the quintet is lower in ωB97M-V, by up to 0.11 eV. The relaxed Mn(CO)2(NCMe)⁻ is taken as the triplet in every method.", "The methods disagree on the spin of Mn(CO)2(NCMe)⁻: the singlet is lower in B2GP-PLYP-D3(BJ), by up to 0.41 eV. The relaxed Mn(CO)2(NCMe)⁻ is taken as the triplet in every method.", "In the reference determinant of B2GP-PLYP-D3(BJ), Mn(CO)2(NCMe)⁻ is a mixture of spins (⟨S²⟩ is 2.38, against 2.00 for a pure triplet), which makes B2GP-PLYP-D3(BJ) less sure.", "The methods disagree on the spin of MnCp(CO)(NCMe): the singlet is lower in B2GP-PLYP-D3(BJ), by up to 0.51 eV. The relaxed MnCp(CO)(NCMe) is taken as the triplet in every method.", "In the reference determinant of B2GP-PLYP-D3(BJ), MnCp(CO)(NCMe) is a mixture of spins (⟨S²⟩ is 2.78, against 2.00 for a pure triplet), which makes B2GP-PLYP-D3(BJ) less sure.", "The methods disagree on the spin of MnCp(CO)(NCMe)⁺: the quartet is lower in r²SCAN-D4, by up to 0.20 eV. The relaxed MnCp(CO)(NCMe)⁺ is taken as the sextet in every method.", "The methods disagree on the spin of MnCp(CO)(NCMe)⁻: the doublet is lower in r²SCAN-D4 and B2GP-PLYP-D3(BJ), by up to 0.90 eV. The relaxed MnCp(CO)(NCMe)⁻ is taken as the sextet in every method.", "The methods disagree on the spin of MnCp(CO)(NCMe)⁻: the quartet is lower in r²SCAN-D4, by up to 0.24 eV. The relaxed MnCp(CO)(NCMe)⁻ is taken as the sextet in every method.", "The methods disagree on the form of MnCp(CO)(NCMe)⁻: another is lower in r²SCAN-D4 and B2GP-PLYP-D3(BJ), by up to 0.82 eV.", "The methods disagree on the spin of MnCp(CO)2: the singlet is lower in B2GP-PLYP-D3(BJ), by up to 0.07 eV. The relaxed MnCp(CO)2 is taken as the triplet in every method.", "In the reference determinant of B2GP-PLYP-D3(BJ), MnCp(CO)2 is a mixture of spins (⟨S²⟩ is 2.27, against 2.00 for a pure triplet), which makes B2GP-PLYP-D3(BJ) less sure.", "The sextet of MnCp(CO)2⁺ lies too close to its quartet to be sure of its spin.", "In the reference determinant of B2GP-PLYP-D3(BJ), MnCp(CO)2⁻ is a mixture of spins (⟨S²⟩ is 1.91, against 0.75 for a pure doublet), which makes B2GP-PLYP-D3(BJ) less sure.", "In the reference determinant of B2GP-PLYP-D3(BJ), MnCp(CO)2(NCMe) at the anion's structure is a mixture of spins (⟨S²⟩ is 2.28, against 2.00 for a pure triplet), which makes B2GP-PLYP-D3(BJ) less sure."]}, "run_times": ["ωB97X-D3(BJ) relaxations of a neutral species, with its vibrations, and its single points in four functionals and with spin–orbit coupling, and its ions at that structure, its Hartree–Fock orbitals and its dipole in small fields, in PySCF, 2 runs (19 to 21 atoms): 1,726 to 4,579 s each on 16 vCPUs (Intel Xeon).", "search over the ions' shapes, conformers and spins, with the learned potential OrbMol-v2, 6 runs (6 to 21 atoms): 21 to 449 s each on 4 vCPUs (AMD EPYC, Intel Xeon).", "ωB97X-D3(BJ) relaxations of a cation, with its vibrations, and its single points in four functionals and with spin–orbit coupling, in PySCF, 2 runs (19 to 21 atoms): 2,167 to 2,557 s each on 16 vCPUs (AMD EPYC).", "ωB97X-D3(BJ) relaxations of an anion, with its vibrations, and its single points in four functionals and with spin–orbit coupling, in PySCF, 2 runs (19 to 21 atoms): 3,041 to 8,852 s each on 16 vCPUs (AMD EPYC).", "ωB97X-D3(BJ) relaxations of an anion, with its vibrations, and its single points in four functionals and with spin–orbit coupling, in PySCF, 6 runs (11 to 21 atoms): 2,542 to 4,693 s each on 8 vCPUs (AMD EPYC, Intel Xeon).", "search over shapes, conformers and spins, with the learned potential OrbMol-v2 (11 atoms): 50 s on 4 vCPUs (AMD EPYC).", "ωB97X-D3(BJ) relaxations of a neutral species, with its vibrations, and its single points in four functionals and with spin–orbit coupling, and its ions at that structure, its Hartree–Fock orbitals and its dipole in small fields, in PySCF, 3 runs (11 to 19 atoms): 1,844 to 2,873 s each on 8 vCPUs (AMD EPYC).", "ωB97X-D3(BJ) relaxations of a cation, with its vibrations, and its single points in four functionals and with spin–orbit coupling, in PySCF, 2 runs (11 to 15 atoms): 1,947 to 3,027 s each on 8 vCPUs (AMD EPYC, Intel Xeon).", "ωB97X-D3(BJ) relaxations of a neutral species, with its vibrations, and its single points in four functionals and with spin–orbit coupling, and its ions at that structure, its Hartree–Fock orbitals and its dipole in small fields, in PySCF, 4 runs (2 to 11 atoms): 21 to 1,897 s each on 4 vCPUs (AMD EPYC).", "ωB97X-D3(BJ) relaxations of an anion, with its vibrations, and its single points in four functionals and with spin–orbit coupling, in PySCF, 3 runs (10 to 11 atoms): 441 to 3,149 s each on 4 vCPUs (AMD EPYC, Intel Xeon).", "ωB97X-D3(BJ) relaxations of a cation, with its vibrations, and its single points in four functionals and with spin–orbit coupling, in PySCF, 3 runs (2 to 10 atoms): 26 to 537 s each on 4 vCPUs (AMD EPYC).", "ωB97X-D3(BJ) relaxations of an anion, in PySCF, 2 runs (2 to 6 atoms): 14 to 135 s each on 4 vCPUs (AMD EPYC)."]}